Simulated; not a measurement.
{"formula": "Ba2ZnN2", "space_group": "I4/mmm", "property": "point defect", "of": {"defect": "Ba vacancy"}, "method": {"name": "r²SCAN supercell at one k-point, searched from several starting structures in PBEsol, corrected for its size, and set against HSE06's band edges", "program": "VASP 6.6.1, with our DFT code for the band edges and the permittivity, and pydefect 0.10.1 for the correction"}, "notes": ["Charges from +2 to −2 were calculated, in a supercell of 60 atoms whose images lie 11.8 Å apart. There, at one mean-value k-point, away from Γ, VASP relaxed 22 defect structures with PBEsol, and then, with r²SCAN, the best at each charge that the defect held. A relaxation stops, often at its first step in the second functional, once it is predicted to gain under 4 meV more in the first or 8 meV in the second, and that gain is counted. One that runs out of steps may have up to 50 meV left. The size correction (after Kumagai and Oba) uses a static permittivity of 23 to 32 by axis.", "At a charge of 0 or above, the vacancy's holes can bond the anions around it in many ways. So further starting structures brought those anions together, or moved one towards the empty site. The most promising new structures, if any, were also relaxed in r²SCAN, and count where it finds them clearly lower. A still lower one isn't ruled out.", "N₂ is taken as no richer than at 1000 K and 1 bar, and all else is at 0 K.", "Only the nearest neighbours are listed, so longer bonds may be left out."], "caution": "Some of these results are doubtful; see the notes after them.", "values": {"host_band_gap_eV": 1.28, "stable_charges": [2, -2], "further_charges_may_be_stable": true, "transition_levels": [{"charges": "+2/-2", "above_valence_band_eV": 0.64, "below_conduction_band_eV": 0.64}], "formation_energy_with_fermi_level_at_valence_band_top_eV": {"+2": 2.27, "+1": 3.34, "0": 3.98, "-2": 4.81}, "formation_energy_with_fermi_level_in_mid_gap_eV": 3.54, "growth_for_these_energies": {"favours_the_defect": "most", "chemical_potentials_from_elements_at_0_K_eV": {"Ba": -0.39}, "in_equilibrium_with": ["N₂ gas at 1000 K and 1 bar", "solid BaZn₅ from the Materials Project"]}, "capture_of_a_carrier": {"charge_before": 1, "captures": "hole", "zero_phonon_line_eV": 1.07, "relaxation_energy_eV": 0.37, "mean_phonon_energy_meV": 73, "huang_rhys_factor": 5.1, "classical_barrier_to_nonradiative_capture_eV": 0.32, "emission_peak_if_radiative_eV": 0.69, "emission_width_at_300_K_eV": 0.41}}, "structure": {"cell": {"a": 4.175, "c": 12.904}, "sites": [["Ba", "4e", 0, 0, 0.3444], ["Zn", "2a", 0, 0, 0], ["N", "4e", 0, 0, 0.1409]], "relaxed_in": "r²SCAN", "starting_structure": "a measured one from the Crystallography Open Database"}, "ground_state": {"method": "r²SCAN", "program": "our DFT code", "energy_above_hull_meV_per_atom": 0, "magnetic_order": "none"}, "notes_on_the_results": {"notes": ["Aligned by the mean electrostatic potential, HSE06's valence-band top lies 0.47 eV below r²SCAN's, and its conduction-band bottom 0.14 eV above r²SCAN's, whose gap is 0.66 eV with the supercell's settings. Unless it is said below, a deep level stays put while those edges move, so its depth changes by that edge's shift.", "The level (+2/−2) takes more than one electron at once (negative U), and there the charge +1 lies 0.43 eV higher, 0 lies 0.44 eV higher and −1 lies 0.58 eV higher by a hydrogen-like estimate.", "At a charge of −2, its 5 nearest N (at first 2.63 to 2.96 Å away) move about 0.25 Å outwards. At a charge of +2, one N atom nearby moves 2.7 Å, into the empty site, and then has 2 N at 1.30 Å.", "At a charge of 0 it or the atoms near it can rearrange, but the best such structure that was found misses being stable by 0.44 eV where it comes nearest: one N atom nearby moves 2.8 Å, into the empty site, and then has 1 N at 1.13 Å, while one other N atom moves 2.4 Å towards the site.", "At a charge of +1 the defect can capture a hole from the valence-band top, which frees 1.07 eV. The atoms then move, by 2.2 amu^½ Å in mass-weighted distance, and give 0.37 eV to phonons, so the emission peaks at 0.69 eV. Of that relaxation, 0.17 eV is the correction for the cell's size, mostly for the ions' polarisation beyond it. The motion and its forces are only those within the cell. By the forces that set off that motion, the phonons' mean energy is 73 meV, and so the Huang–Rhys factor is 5.1. That makes the band 0.39 eV wide at half its height in the cold, and 0.41 eV at 300 K. The two states' parabolas cross 0.32 eV up, which is the classical barrier to capture without light. Any error in HSE06's gap passes into these energies. This capture is at the level (+2/+1), 1.07 eV above the valence-band top and 0.21 eV below the conduction-band bottom. That isn't among the levels above, since the state at a charge of +1 misses being stable by 0.43 eV where it comes nearest. In that state, with one unpaired electron, one N atom nearby moves 2.8 Å, into the empty site, and then has 2 N at 1.33 Å. Stiff modes rule the phonons' mean energy, so the Huang–Rhys factor is a lower bound. In our tests in GaN, this method's emission peaks were 0.15 to 0.9 eV too low.", "With the Fermi level at the valence-band top, Zn on Ba's site and a distant vacancy of Zn together cost 1.6 eV less, so there this vacancy may turn into such a pair.", "The remaining notes are on the crystal's structure and ground state.", "At its size, the gap in r²SCAN is typically 20 to 40% too narrow, by our tests, and can be under half the real one."], "on_the_method": {"known_error": "This sort of defect wasn't checked systematically, but donors' levels deeper than 0.1 eV were 0.4 eV from measured ones on average, and anion vacancies' 0.6 eV; formation energies were 0.5 eV off for Schottky and Frenkel pairs, nearly all in halides, and a like calculation of neutral oxygen vacancies was 0.8 eV off."}}, "run_times": {"this_property": ["Our DFT code, r²SCAN single point (5 atoms, 100 k-points): 3 s on 4 vCPUs (Intel Xeon 6975P-C).", "Our DFT code, HSE06 single point with band energies (5 atoms, 147 k-points, bands at 1 k-point): 31 s on 16 vCPUs (AMD EPYC).", "Our DFT code, r²SCAN single point with band energies (5 atoms, 147 k-points, bands at 4 k-points): 6 s on 4 vCPUs (AMD EPYC).", "Our DFT code, r²SCAN DFPT Γ-point phonons, permittivity and Born charges with their ground state (5 atoms, 400 k-points, further k-points of its own for the field's response): 21 s on 16 vCPUs (AMD EPYC).", "pydefect, finite-size charge corrections, 23 runs: 2 to 3 s each on 4 vCPUs (AMD EPYC), summing to 62 s.", "Its runs, timed or not, include those on the perfect crystal, and any on an element, but not those behind its hull of competing phases."]}}